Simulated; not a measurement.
{"formula": "Mg2Al2S5", "space_group": "P-3m1", "property": "point defect", "of": {"defect": "interstitial H"}, "method": {"name": "HSE06 supercell at one k-point, with the atoms held where r²SCAN+rVV10 left them after a search in PBEsol, and corrected for its size", "program": "VASP 6.6.1, with our DFT code for the band gap and the permittivities, and pydefect 0.10.1 for the correction", "known_error": "Hydrogen's levels were 0.09 eV from measured ones on average in eight semiconductors."}, "notes": ["Charges from +1 to −1 were calculated, in a supercell of 63 atoms whose images lie 9.7 Å apart. There, at one mean-value k-point, away from Γ, VASP relaxed eleven defect structures with PBEsol, and then, with r²SCAN+rVV10, the best at each charge that the defect held. A relaxation stops, often at its first step in the second functional, once it is predicted to gain under 4 meV more in the first or 8 meV in the second, and that gain is counted. One that runs out of steps may have up to 50 meV left. The size correction (after Kumagai and Oba) uses a static permittivity of 6.6 to 9.6 by axis.", "Only its likeliest places were calculated, so a lower one may have been missed. Only the nearest neighbours are listed, so longer bonds may be left out.", "The remaining notes are on the crystal's structure and ground state.", "The gap in r²SCAN+rVV10 is typically 20 to 30% too narrow, by our tests."], "caution": "Some of these results are doubtful; see the notes after them.", "structure": {"cell": {"a": 3.683, "c": 15.205}, "sites": [["Mg", "2d", "1/3", "2/3", 0.0992], ["Al", "2d", "1/3", "2/3", 0.6692], ["S", "1a", 0, 0, 0], ["S", "2d", "1/3", "2/3", 0.3934], ["S", "2d", "1/3", "2/3", 0.811]], "relaxed_in": "r²SCAN+rVV10", "starting_structure": "a calculated one, made by putting other elements into a structure from the Materials Project or the Crystallography Open Database and relaxing it with the learned potential PET-OMat"}, "values": {"host_band_gap_eV": 2.94, "stable_charges": [1, -1], "transition_levels": [{"charges": "+1/-1", "above_valence_band_eV": 1.38, "below_conduction_band_eV": 1.55}]}, "ground_state": {"method": "r²SCAN+rVV10", "program": "our DFT code", "energy_above_hull_meV_per_atom": 29, "magnetic_order": "none"}, "notes_on_the_results": {"notes": ["VASP then ran HSE06 on four of the defect's structures and on the perfect cell, with the atoms held. Those are the states that were stable in r²SCAN or might become so, and the hybrid hasn't tested any other charge. The valence-band top is the perfect cell's highest level, moved by r²SCAN's step from its k-point to the true top, and the gap of 2.9 eV is HSE06's by our DFT code.", "As the Fermi level rises through the gap, the defect's charge goes from +1 to −1. (+1/−1) lies 1.38 eV above the valence-band top and 1.55 eV below the conduction-band bottom. It takes more than one electron at once (negative U), and there the charge 0 lies 1.37 eV higher.", "Counting from the valence-band top, the study from r²SCAN+rVV10's energies, in the same gap, has (+1/−1) at 1.35 eV.", "At a charge of +1, it has 1 S at 1.34 Å. At a charge of −1, it has 3 Al at 1.86 Å.", "HSE06 often makes so wide a gap too narrow, by a few tenths of an eV or, in the widest, by over 2 eV, so levels may lie further from one edge or both than is given, and one just inside the true gap may be missed."]}, "run_times": {"this_property": ["Our DFT code, r²SCAN single point, 2 runs (9 atoms): 6 s (300 k-points) and 8 s (72 k-points) on 4 vCPUs (AMD EPYC).", "Our DFT code, r²SCAN single point with band energies, 2 runs (9 atoms, 72 k-points): 7 s (bands at 26 k-points) and 11 s (bands at 74 k-points) on 4 vCPUs (AMD EPYC).", "Our DFT code, HSE06 single point with band energies (9 atoms, 72 k-points, bands at 1 k-point): 22 s on 16 vCPUs (AMD EPYC).", "Our DFT code, r²SCAN single point with band energies (9 atoms, 144 k-points, bands at 4 k-points): 6 s on 4 vCPUs (Intel Xeon 6975P-C).", "Our DFT code, r²SCAN DFPT Γ-point phonons, permittivity and Born charges with their ground state (9 atoms, 144 k-points, further k-points of its own for the field's response): 74 s on 4 vCPUs (Intel Xeon 6975P-C).", "pydefect, finite-size charge corrections, 18 runs: 2 to 5 s each on 4 vCPUs, summing to 44 s.", "Its runs, timed or not, include those on the perfect crystal, and the semilocal search for the defect's structures."]}}